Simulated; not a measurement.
{"formula": "C20H28AuS6", "space_group": "P-1", "property": "optical response and colour of a metal", "method": {"name": "r²SCAN+rVV10", "program": "dft", "known_error": "In our tests on 21 metals, its reflectance near 633 nm missed the measured one by 4 percentage points in the median, but by 19 to 28 in copper, TiN and AuAl₂, and in an earlier test by 38 in VN."}, "notes": ["The spectrum is that of independent particles, without local fields or spin–orbit coupling. The free electrons' damping isn't calculated, but taken as 0.1 eV. The transitions between bands are smeared by 0.1 eV, and their lifetimes, which would smooth peaks and dips, are left out.", "A reflectance is a flat surface's at normal incidence, and the colour is that of its mirror reflection in daylight. They and ε are means over polarisations. The film is free-standing and has that mean ε, and the sunlight is AM1.5G. The sphere is far smaller than the wavelength, and a value for a range is a mean over photon energy.", "The lowest plasmon is taken as the first energy at which ε₁ rises through zero with an ε₂ under 2, or under 5 if that zero is sharp. The strongest peak of energy loss can lie far higher."], "caution": "Some of these results are doubtful; see the notes after them.", "values": {"unscreened_plasma_energy_of_free_electrons_eV": 0.72, "least_unscreened_plasma_energy_over_polarisations_eV": 0.01, "polarisation_of_plasmon_and_onset": "in the direction in which the crystal conducts best", "lowest_plasmon_eV": 0.5, "interband_onset_eV": 0.7, "width_of_clear_window_above_plasmon_eV": 0.2, "reflectance_percent": {"450 nm": 14, "550 nm": 12, "633 nm": 10, "650 nm": 10}, "permittivity_at_633_nm": {"ε1": 3.9, "ε2": 0.06}, "interband_ε2": {"0.5 eV": 0.0, "0.75 eV": 2.7, "1 eV": 3.4, "1.25 eV": 0.28, "1.5 eV": 0.49, "2 eV": 0.08, "3 eV": 0.47, "5 eV": 1.2}, "colour_CIELAB": {"L*": 40, "a*": 0, "b*": -6, "C*": 6}, "sunlight_absorbed_by_an_opaque_piece_percent": 86, "daylight_through_a_10_nm_film_percent": 95, "width_of_hyperbolic_range_eV": 0.21, "absorption_of_a_small_sphere_in_water_um2_per_um3": {"400 to 700 nm": 0.71, "700 to 1350 nm": 3.3}, "mean_interband_ε2_from_800_to_2500_nm": 1.6}, "structure": {"cell": {"a": 5.742, "b": 8.09, "c": 12.168, "alpha": 96.59, "beta": 98.63, "gamma": 98.14}, "sites": [["Au", "1a", 0, 0, 0], ["C", "2i", 0.0246, 0.4983, 0.283], ["C", "2i", 0.0704, 0.3539, 0.6574], ["C", "2i", 0.1809, 0.6251, 0.7848], ["C", "2i", 0.2084, 0.5639, 0.2133], ["C", "2i", 0.2803, 0.9566, 0.6184], ["C", "2i", 0.3121, 0.7735, 0.6266], ["C", "2i", 0.3413, 0.7389, 0.7467], ["C", "2i", 0.4674, 0.182, 0.1657], ["C", "2i", 0.4861, 0.2752, 0.433], ["C", "2i", 0.4934, 0.2321, 0.0617], ["H", "2i", 0.0773, 0.7403, 0.3892], ["H", "2i", 0.1128, 0.4322, 0.3468], ["H", "2i", 0.1325, 0.6421, 0.1542], ["H", "2i", 0.1274, 0.9866, 0.6557], ["H", "2i", 0.1733, 0.2929, 0.7192], ["H", "2i", 0.1862, 0.3956, 0.599], ["H", "2i", 0.1472, 0.6937, 0.5824], ["H", "2i", 0.2513, 0.978, 0.5307], ["H", "2i", 0.2723, 0.4613, 0.1663], ["H", "2i", 0.3161, 0.1941, 0.398], ["H", "2i", 0.3619, 0.6431, 0.2677], ["H", "2i", 0.4382, 0.0441, 0.6624], ["H", "2i", 0.4638, 0.4052, 0.4251], ["H", "2i", 0.4744, 0.7366, 0.4778], ["S", "2i", 0.2111, 0.0518, 0.1821], ["S", "2i", 0.2558, 0.6185, 0.9277], ["S", "2i", 0.3029, 0.1633, 0.9374]], "relaxed_in": "r²SCAN+rVV10", "starting_structure": "a measured one from the Crystallography Open Database"}, "ground_state": {"method": "r²SCAN+rVV10", "program": "dft", "energy_above_hull_meV_per_atom": 91, "magnetic_order": "none"}, "notes_on_the_results": {"notes": ["The free electrons' plasma energy is 0.72 eV (1.2 along a, 0.3 at 6° from b and 0.0 perpendicular to the ab plane). The plasmon is given for light polarised in the direction in which the crystal conducts best. With the transitions between bands, the lowest plasmon lies at 0.50 eV, where that polarisation's ε₁ rises through zero and ε₂, with the free electrons' part, is 1.1.", "Up to 8 eV, the mean ε₂ of the transitions between bands has 5 peaks, of which the lowest in energy and the most prominent are 5.5 at 0.9 eV, 4.8 at 3.6 eV, 3.3 at 4.4 eV and 2.1 at 6.5 eV. For light polarised in the direction in which the crystal conducts best, the ε₂ of the transitions between bands first reaches 1 at 0.70 eV. It stays under 1 from the plasmon up to 0.70 eV, which is a clear window of 0.20 eV.", "At 633 nm, depending on the polarisation, the reflectance runs from 6 to 14%, a contrast of 8 points.", "Between 0.5 and 5 eV, a small sphere of it in water absorbs with its most prominent peak at 4.60 eV, where its cross-section for each volume is 55 μm² per μm³ and ε is −2.1 + 2.3i for the polarisation that absorbs most. The sphere's plasmon needs ε₁ near −3.5 and a small ε₂.", "From 0.3 eV, the lowest energy that is looked at, to 0.51 eV the crystal is hyperbolic: ε₁ is negative for one polarisation and positive for another, and in both larger in size than ε₂. The loss matters least at 0.34 eV, where ε is −6.8 + 3.2i at 10° from a and 6.7 + 0.20i at 47° from c. Its upper end is set by the negative ε₁, and just beyond it ε is −0.85 + 0.85i at 21° from a.", "Its free electrons move almost only along one direction. Such a metal often opens a gap by a Peierls distortion, which needs a larger cell or less symmetry than the relaxation allows.", "The remaining notes are on the crystal's structure and ground state.", "The ground state's Fermi level lies about 1.4 eV above a gap of about 0.9 eV, with 7 electrons between them for every 55 atoms, and about 0.2 eV below a gap of about 0.6 eV, with 1 hole between them for every 55 atoms."]}, "run_times": {"this_property": ["r²SCAN+rVV10 single point with independent-particle optics (55 atoms, 120 k-points, 60-point k-mesh for the optics, 266 bands, k·p interpolation between the k-points): 78 s on 16 vCPUs (Intel Xeon)."]}}